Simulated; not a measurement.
{"formula": "C20H30N4O10", "space_group": "P-1", "property": "band gap", "method": {"name": "HSE06, without phonons or spin–orbit coupling, but for the values that name the coupling", "program": "dft", "known_error": "In our tests on crystals of molecules or rare-gas atoms, HSE06's gap was 2 to 4.6 eV narrower than our G₀W₀'s and 3.8 narrower than one measured band gap, though 0.3 above one edge of absorption."}, "notes": ["Coordinates of k are in the reciprocal axes of the conventional cell."], "structure": {"cell": {"a": 7.376, "b": 8.708, "c": 9.416, "alpha": 97.28, "beta": 109.92, "gamma": 103.12}, "sites": [["C", "2i", 0.0078, 0.4954, 0.0819], ["C", "2i", 0.2272, 0.5425, 0.1926], ["C", "2i", 0.2459, 0.672, 0.4441], ["C", "2i", 0.2547, 0.3899, 0.398], ["C", "2i", 0.2568, 0.8034, 0.6914], ["C", "2i", 0.2684, 0.3865, 0.5535], ["C", "2i", 0.2714, 0.5224, 0.6431], ["C", "2i", 0.2814, 0.2352, 0.61], ["C", "2i", 0.4021, 0.1204, 0.0884], ["C", "2i", 0.4627, 0.9256, 0.7734], ["H", "2i", 0.0686, 0.6278, 0.9175], ["H", "2i", 0.0678, 0.4228, 0.8796], ["H", "2i", 0.0732, 0.897, 0.2827], ["H", "2i", 0.1075, 0.0774, 0.2741], ["H", "2i", 0.139, 0.0368, 0.9225], ["H", "2i", 0.1415, 0.1374, 0.5493], ["H", "2i", 0.153, 0.859, 0.6193], ["H", "2i", 0.1987, 0.761, 0.7758], ["H", "2i", 0.304, 0.6657, 0.1947], ["H", "2i", 0.3037, 0.4598, 0.1587], ["H", "2i", 0.2886, 0.5315, 0.763], ["H", "2i", 0.3114, 0.2548, 0.7335], ["H", "2i", 0.3997, 0.1917, 0.5886], ["H", "2i", 0.4442, 0.0416, 0.8158], ["H", "2i", 0.4603, 0.0518, 0.3059], ["O", "2i", 0.0019, 0.9753, 0.2494], ["O", "2i", 0.2253, 0.0102, 0.0204], ["O", "2i", 0.2374, 0.7972, 0.3984], ["O", "2i", 0.2536, 0.2747, 0.3058], ["O", "2i", 0.453, 0.2412, 0.0417], ["N", "2i", 0.2448, 0.5351, 0.3517], ["N", "2i", 0.258, 0.6603, 0.5911]], "relaxed_in": "r²SCAN+rVV10", "starting_structure": "a measured one from the Crystallography Open Database"}, "values": {"band_gap_eV": 4.53, "gap_type": "indirect", "valence_top_at": "zone-boundary point k = (0.5, −0.5, 0)", "conduction_bottom_at": "zone-boundary point k = (0, 0, 0.5)", "least_direct_gap_eV": 4.56, "least_direct_gap_at": "zone-boundary point k = (0, 0, 0.5)", "band_gap_with_spin_orbit_eV": 4.53}, "ground_state": {"method": "r²SCAN+rVV10", "program": "dft", "energy_above_hull_meV_per_atom": 131, "band_gap_eV": 3.67, "magnetic_order": "none"}, "notes_on_the_results": {"notes": ["Spin–orbit coupling doesn't change the gap in r²SCAN on this structure, and so is taken not to change HSE06's.", "The remaining notes are on the crystal's structure and ground state.", "Its volume ends 5% smaller than in the measured structure from which it began. The calculation leaves out thermal and zero-point expansion."]}, "run_times": {"this_property": ["HSE06 single point with band energies (64 atoms, 12 k-points, bands at 6 k-points): 38 s on 16 vCPUs (Intel Xeon).", "r²SCAN single point, 2 runs (64 atoms): 11 s (18 k-points) and 26 s (80 k-points) on 16 vCPUs (Intel Xeon).", "r²SCAN single point with band energies, 2 runs (64 atoms, 18 k-points): 22 s (bands at 29 k-points) and 39 s (bands at 77 k-points) on 16 vCPUs (Intel Xeon).", "r²SCAN+SOC single point with band energies (64 atoms, 18 k-points, with a search for the band edges over many further k-points): 40 s on 16 vCPUs (Intel Xeon).", "Together these used 47 vCPU-minutes.", "Of these, the runs added for a study of the band edges with spin–orbit coupling (methods run: r²SCAN, r²SCAN+SOC) used 37 vCPU-minutes.", "A calculation may also rest on runs that weren't added for it."]}}